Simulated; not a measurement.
{"compound": "Sm(thd)3(C7H10N2)", "formula": "C40H67N2O6Sm", "g_per_mol": 822.3, "ligands_with_charges_guessed_from_their_bond_lengths": {"thd": "CC(C)(C)C(=O)C=C([O-])C(C)(C)C, bound by 2 O", "C7H10N2": "CN(C)c1ccncc1, bound by 1 N"}, "crystal": "The start is a measured structure (at 160 K, Clegg et al., 2000, doi:10.1107/S0108270100011641; COD 2011578). As it's used here, it's in P2_1 and is made of molecules, with 2 C40H67N2O6Sm in a primitive cell.", "method": "Plane-wave PAW DFT in VASP 6.6.1, at 520 eV, without spin–orbit coupling. rev-vdW-DF2 relaxed the crystal, with its cell and in its starting symmetry unless a mode at Γ proved clearly unstable, and the free molecule. r²SCAN-D4, r²SCAN+rVV10 and, in all but the dearest crystals, PBE0-D4 are single points on those structures. The compound is taken to stay this crystal and to evaporate whole: melting, other crystal forms, the loss of a ligand and decomposition weren't calculated, so a value doesn't show that it can be sublimed. Each molecule is in a cube that keeps it over 9 Å from its images, with a dipole correction. The crystal's k-mesh is 2×2×1 for its energies, in a primitive cell of 10.9×10.8×18.8 Å, and repeats over at least 10.5 Å for its relaxation. PBE0's exact exchange is cut off at 7 Å in both phases. No larger or smaller molecule was tried in the vapour. Its vibrations weren't calculated, so it has no vapour pressure, and the crystal's stability is untested.", "known_errors": ["In a check against measurements, rev-vdW-DF2 met our marks for enthalpies and temperatures, but missed our mark for changes between like compounds. They're mostly halides, carbonyls, cyclopentadienyls and β-diketonates, with no amide or alkoxide. Some vibrations, single points and gases' shapes were redone after its first scores.", "On 69 measured crystals the enthalpy's mean error was 13% in rev-vdW-DF2, 13% in r²SCAN-D4, 19% in r²SCAN+rVV10 and 11% in PBE0-D4, with biases of +8%, +3%, +17% and +3%. Part of that is the measurements', as two of one compound differ by 13% on average, in the 39 that have several. In rev-vdW-DF2 the change between 92 like pairs was off by 14 kJ/mol (81% of its mean size), with the right sign in 40 of the 53 changes of 10 kJ/mol or more.", "On 29, the kelvins at which a measured pressure is reached were off by 8%, 12%, 8% and 12%, in that order of methods, and the pressures by a mean 1.0, 1.6, 1.0 and 1.7 powers of ten. For the 16 metal-organics, hypothetical packings included, log10 of the calculated pressure over the measured one averaged +1.2, +1.9, +0.1 and +2.4, and 9 M(acac)3's entropies of sublimation were 12 to 20% too high, which r²SCAN+rVV10's high enthalpies offset.", "Hypothetical packings were off by 24% in 25 enthalpies and 15% in 6 temperatures, in rev-vdW-DF2. The worst temperature, ZrBr4's, was off by -44%.", "A second DFT program, our DFT code, repeated 44 early crystals' static energies on the same structures. It differed by a mean 1.5% in r²SCAN+rVV10, but was always lower in rev-vdW-DF2: by 4 to 7% for compounds with carbon, and by up to 18% for halides.", "In small crystals, 680 eV (six tested) or finer grids (five) moved the static energies by 0.6% at most. Another 3 Å on the least vacuum and the mesh's least repeat (eleven) moved them by up to 0.3%, or 2% in SbI3. A larger cell for the vibrations moved six crystals' entropies by up to 1.6%, and their lowest optical modes by up to 7%, but in 39 whose first cell had forces of over 0.04 eV/Å it moved the entropy by up to 6%, and in 17 of those a low mode by 10 to 58%. ", "For a random 30 early molecules of over 35 atoms, a longer search of the gas's shapes, from another seed, gained at most 0.6 kJ/mol (0.3% of the static energy). "], "spin": {"net_unpaired_electrons": "0", "about": "No other spin of the crystal's own molecule was calculated. The 4f shell of Sm is held in the core, and isn't counted."}, "sublimation": [{"change": "Sm(thd)3(C7H10N2), crystal → Sm(thd)3(C7H10N2), gas", "static_energy_kJ_per_mol": {"rev-vdW-DF2": 220.5, "r²SCAN-D4": 189.8, "r²SCAN+rVV10": 225.0, "PBE0-D4": 176.5, "range": "48.5 kJ/mol, 24% of their mean size"}, "enthalpy_at_298_K_kJ_per_mol_guessed_as_2RT_less": {"rev-vdW-DF2": 215.6, "r²SCAN-D4": 184.8, "r²SCAN+rVV10": 220.0, "PBE0-D4": 171.5, "range": "48.5 kJ/mol, 24% of their mean size"}}], "parts_of_the_first_static_energy_kJ_per_mol": {"parting_the_rigid_molecules_in_rev-vdW-DF2": 242.1, "their_relaxing_in_the_gas_in_rev-vdW-DF2": -21.6, "the_D4_term_of_r²SCAN-D4": 143.5, "the_D4_term_of_PBE0-D4": 226.5}, "in_rev-vdW-DF2": {"mean_bonds_Å": {"measured": {"Sm–O": 2.341, "Sm–N": 2.578}, "relaxed_crystal": {"Sm–O": 2.351, "Sm–N": 2.566}, "gas": {"Sm–O": 2.343, "Sm–N": 2.583}}, "crystal": {"density_g_per_cm3": 1.321, "short_contacts_between_molecules_Å": {"C···H": 2.68, "H···H": 2.12, "C···C": 3.39, "Sm···C": 4.29}, "space_group": "P2_1", "hall_symbol": "P 2yb", "cell_Å_and_degrees": [10.835, 18.759, 10.89, 90.0, 110.885, 90.0], "fractional_sites": "Sm 0.3149 0.2515 0.2714; O 0.4951 0.2583 0.4691; O 0.3364 0.3709 0.3425; O 0.1916 0.1621 0.1277; O 0.2383 0.1726 0.3962; O 0.2921 0.3024 0.0649; O 0.4793 0.2030 0.2051; N 0.7010 0.3769 0.1743; N 0.0808 0.2984 0.2285; C 0.8665 0.3385 0.0852; C 0.9195 0.3389 0.3192; C 0.5322 0.3802 0.5306; C 0.1106 0.0830 0.2519; C 0.4090 0.2231 0.9750; C 0.8249 0.3526 0.1923; C 0.9917 0.3118 0.1080; C 0.0428 0.3129 0.3311; C 0.5658 0.3073 0.5427; C 0.4187 0.4084 0.4334; C 0.1268 0.1064 0.1355; C 0.1638 0.1174 0.3748; C 0.3212 0.2800 0.9675; C 0.4853 0.1883 0.0922; C 0.6043 0.3842 0.0419; C 0.6520 0.3749 0.2829; C 0.7846 0.3420 0.7238; C 0.6508 0.2376 0.7490; C 0.7673 0.2322 0.5873; C 0.2559 0.4952 0.4564; C 0.3651 0.5161 0.2910; C 0.4947 0.5326 0.5306; C 0.1818 0.0435 0.9623; C 0.9901 0.9978 0.0177; C 0.9722 0.1149 0.9036; C 0.0108 0.1381 0.4935; C 0.0824 0.0126 0.4791; C 0.2447 0.1007 0.6208; C 0.3294 0.3209 0.7428; C 0.2076 0.3923 0.8569; C 0.1240 0.2720 0.7659; C 0.6034 0.0767 0.1983; C 0.7223 0.1735 0.1271; C 0.5591 0.0952 0.9595; C 0.6931 0.2813 0.6508; C 0.3863 0.4884 0.4301; C 0.0663 0.0645 0.0061; C 0.1268 0.0909 0.4915; C 0.2490 0.3168 0.8337; C 0.5904 0.1329 0.0921; H 0.8006 0.3469 0.9842; H 0.8971 0.3481 0.4079; H 0.5979 0.4171 0.6002; H 0.0516 0.0355 0.2462; H 0.4232 0.2074 0.8848; H 0.0241 0.3000 0.0257; H 0.1162 0.3023 0.4288; H 0.6432 0.4175 0.9807; H 0.5159 0.4104 0.0475; H 0.5747 0.3318 0.9938; H 0.6505 0.3199 0.3189; H 0.5505 0.3953 0.2484; H 0.7123 0.4086 0.3652; H 0.8730 0.3197 0.7997; H 0.7363 0.3780 0.7729; H 0.8182 0.3745 0.6572; H 0.7380 0.2132 0.8236; H 0.5820 0.1950 0.6971; H 0.6012 0.2715 0.7999; H 0.8528 0.2078 0.6639; H 0.8041 0.2620 0.5200; H 0.7017 0.1897 0.5303; H 0.1767 0.4645 0.3832; H 0.2259 0.5516 0.4508; H 0.2674 0.4753 0.5553; H 0.4579 0.5139 0.2711; H 0.3322 0.5721 0.2818; H 0.2904 0.4840 0.2162; H 0.5104 0.5166 0.6323; H 0.4677 0.5896 0.5209; H 0.5896 0.5278 0.5156; H 0.1453 0.0124 0.8702; H 0.2536 0.0103 0.0383; H 0.2339 0.0913 0.9475; H 0.9053 0.0114 0.0466; H 0.9513 0.9703 0.9220; H 0.0533 0.9597 0.0899; H 0.9333 0.0884 0.8068; H 0.0243 0.1638 0.8948; H 0.8875 0.1296 0.9320; H 0.9239 0.1313 0.4028; H 0.9823 0.1232 0.5778; H 0.0386 0.1948 0.5031; H 0.9875 0.0043 0.3980; H 0.0684 0.9959 0.5704; H 0.1568 0.9773 0.4632; H 0.2137 0.0903 0.7052; H 0.2844 0.1551 0.6286; H 0.3254 0.0634 0.6270; H 0.3547 0.2681 0.7142; H 0.4214 0.3515 0.7872; H 0.2706 0.3487 0.6511; H 0.1482 0.3912 0.9201; H 0.1490 0.4169 0.7619; H 0.2943 0.4264 0.9050; H 0.0635 0.2688 0.8282; H 0.1491 0.2174 0.7462; H 0.0636 0.2968 0.6717; H 0.5107 0.0463 0.1757; H 0.6262 0.1017 0.2951; H 0.6831 0.0390 0.2033; H 0.7183 0.2132 0.0513; H 0.8038 0.1362 0.1356; H 0.7463 0.2015 0.2219; H 0.6349 0.0542 0.9687; H 0.5600 0.1317 0.8808; H 0.4619 0.0686 0.9282"}, "gas": {"Sm(thd)3(C7H10N2)": {"search": "The learned potential OrbMol-v2 relaxed 40 shaken starts, with any groups turned, and no other isomer tried. DFT relaxed the shape that it has in the crystal's start, and the potential's lowest. The second ended lower, by 3.2 kJ/mol.", "ligand_atoms_at_bonding_distance": "Sm has 1 N and 6 O", "dipole_D": 7.63, "structure_Å": "Sm -0.407 -0.228 -0.205; O -2.433 -1.113 -0.938; O -1.452 -1.238 1.643; O 1.306 1.117 -1.173; O -1.369 1.748 -0.987; O 1.466 -1.346 0.666; O 0.363 -1.638 -1.866; N 2.094 3.526 4.838; N 0.278 1.277 1.779; C 1.111 3.381 2.616; C 1.250 1.408 3.983; C -3.375 -2.377 0.836; C 0.282 3.057 -2.080; C 2.559 -2.278 -1.228; C 1.503 2.796 3.845; C 0.517 2.596 1.642; C 0.650 0.715 2.947; C -3.330 -1.908 -0.494; C -2.452 -2.017 1.835; C 1.393 2.232 -1.783; C -1.036 2.780 -1.673; C 2.494 -1.880 0.124; C 1.493 -2.175 -2.141; C 2.420 4.925 4.614; C 2.566 2.865 6.044; C -5.461 -3.273 -0.978; C -5.051 -1.052 -2.068; C -3.632 -3.038 -2.679; C -2.716 -1.337 4.211; C -1.287 -3.319 3.600; C -3.784 -3.483 3.486; C 3.489 1.508 -2.922; C 2.902 3.945 -2.986; C 3.572 2.880 -0.815; C -3.271 2.921 -2.745; C -2.769 4.238 -0.661; C -1.787 4.940 -2.859; C 4.884 -2.802 0.431; C 3.212 -2.863 2.297; C 4.148 -0.663 1.509; C 1.241 -1.627 -4.557; C 0.557 -3.880 -3.673; C 2.988 -3.302 -3.911; C -4.385 -2.334 -1.532; C -2.585 -2.553 3.274; C 2.828 2.664 -2.149; C -2.195 3.738 -2.002; C 3.698 -2.071 1.068; C 1.601 -2.750 -3.566; H 1.271 4.438 2.410; H 1.525 0.866 4.887; H -4.184 -3.046 1.109; H 0.460 3.969 -2.639; H 3.477 -2.741 -1.574; H 0.224 3.043 0.689; H 0.456 -0.357 3.035; H 3.146 5.053 3.790; H 2.859 5.341 5.528; H 1.518 5.511 4.372; H 2.978 3.616 6.727; H 3.355 2.122 5.825; H 1.742 2.348 6.563; H -6.172 -3.529 -1.780; H -6.034 -2.803 -0.163; H -5.030 -4.215 -0.603; H -5.770 -1.307 -2.863; H -4.294 -0.369 -2.479; H -5.595 -0.526 -1.267; H -4.336 -3.304 -3.484; H -3.150 -3.964 -2.324; H -2.853 -2.379 -3.088; H -1.868 -0.650 4.081; H -2.744 -1.671 5.261; H -3.644 -0.780 4.004; H -1.179 -4.203 2.952; H -1.303 -3.660 4.648; H -0.407 -2.678 3.448; H -4.738 -2.973 3.282; H -3.804 -3.821 4.535; H -3.724 -4.379 2.849; H 4.549 1.741 -3.115; H 2.991 1.352 -3.893; H 3.426 0.572 -2.347; H 2.490 4.813 -2.447; H 3.955 4.170 -3.220; H 2.363 3.840 -3.941; H 4.631 3.119 -1.008; H 3.519 1.974 -0.194; H 3.130 3.715 -0.247; H -3.581 2.056 -2.143; H -4.152 3.552 -2.944; H -2.887 2.552 -3.710; H -3.069 3.390 -0.029; H -3.649 4.876 -0.841; H -2.022 4.836 -0.111; H -2.672 5.563 -3.062; H -1.370 4.626 -3.829; H -1.044 5.574 -2.350; H 5.292 -2.247 -0.429; H 4.608 -3.813 0.095; H 5.693 -2.904 1.172; H 2.364 -2.353 2.775; H 4.030 -2.959 3.031; H 2.887 -3.876 2.010; H 3.312 -0.111 1.963; H 4.519 -0.083 0.648; H 4.964 -0.743 2.246; H 1.980 -0.811 -4.511; H 0.251 -1.209 -4.326; H 1.229 -2.024 -5.585; H -0.446 -3.501 -3.436; H 0.793 -4.701 -2.975; H 0.550 -4.290 -4.696; H 2.987 -3.671 -4.949; H 3.269 -4.144 -3.259; H 3.766 -2.526 -3.832"}}}, "run_times": ["r²SCAN single point on a molecule, to choose its spin, in VASP (116 atoms): 195 s on 32 vCPUs (AMD EPYC).", "rev-vdW-DF2 relaxation of a crystal and its cell in VASP (232 atoms): 965 s on 32 vCPUs (AMD EPYC).", "single points on a crystal, up to r²SCAN+rVV10, in VASP (232 atoms): 1,197 s on 32 vCPUs (AMD EPYC).", "single points on a crystal, up to PBE0, in VASP (232 atoms): 7,158 s on 32 vCPUs (Intel Xeon).", "rev-vdW-DF2 single point on a molecule in its crystal's shape, in VASP (116 atoms): 299 s on 32 vCPUs (AMD EPYC).", "a search of a molecule's shapes, with the learned potential OrbMol-v2 (116 atoms): 466 s on 8 vCPUs (Intel Xeon).", "rev-vdW-DF2 relaxation of a molecule in VASP, 2 runs (116 atoms): 2,696 to 7,195 s each on 32 vCPUs (AMD EPYC).", "single points on a molecule, up to r²SCAN+rVV10, in VASP (116 atoms): 1,703 s on 32 vCPUs (AMD EPYC).", "single points on a molecule, up to PBE0, in VASP (116 atoms): 4,205 s on 32 vCPUs (Intel Xeon)."]}